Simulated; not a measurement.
{"series": "The resistance of grain boundaries in W (bcc): the misorientation of the (111) twin, on other planes through [1-10]", "what_changes": "the plane's inclination to (111). A member keeps its usual name, which may be another description of the same boundary.", "about": "These values are gathered from the members' own records, and the series may have further members that aren't given here. A pair of members is compared in the methods that have both. The methods disagree on it if two put it in opposite orders, each by more than any stated margin, and it's otherwise too close to tell if one is within that margin. Signs are counted likewise. A percentage is null where the mean size is within the margin. Agreement between methods doesn't show that they're right.", "quantities": [{"quantity": "the specific resistance at 300 K, in fΩ m²", "methods_and_checks": ["Landauer transmission from plane-wave DFT, in r²SCAN, PBEsol, LAK (the meta-GGA of Lebeda, Aschebrock and Kümmel) and PBEsol+SOC (with spin–orbit coupling), across one flat, ordered boundary that r²SCAN relaxed from potentials' proposals. The resistance leaves out the perfect crystals' ballistic one. This method missed its lab check. As a share of what measured polycrystals show for each boundary crossed, which is itself uncertain by up to twofold, the median resistance of clean coincidence boundaries was about 90% in Al, 20% in Cu and 20% in Ni. Against less certain measurements it was about 50% in Au and 80% in Mo. Aluminium's coherent twin resisted 9 times as much as in its one measurement, in each of two programs. Earlier studies by this method missed too, as real boundaries in bulk metals resisted more than the calculated ones."], "members": [{"member": "Σ3 (111)[1-10] symmetric tilt boundary, at 0°", "r²SCAN": 1.47, "PBEsol": 1.41, "LAK": 1.68, "PBEsol+SOC": 1.44}, {"member": "Σ3 (774)/(558)[1-10] asymmetric tilt boundary, at 13.3°", "note": "In the transmission's longer slab r²SCAN leaves a force of 0.13 eV/Å on a relaxed atom.", "r²SCAN": 1.49, "PBEsol": 1.41, "LAK": 1.72, "PBEsol+SOC": 1.51}, {"member": "Σ3 (552)/(112)[1-10] asymmetric tilt boundary, at 19.5°", "note": "In the transmission's longer slab r²SCAN leaves a force of 0.12 eV/Å on a relaxed atom.", "r²SCAN": 1.55, "PBEsol": 1.44, "LAK": 1.8, "PBEsol+SOC": 1.6}, {"member": "Σ3 (441)/(225)[1-10] asymmetric tilt boundary, at 25.2°", "note": "In the transmission's longer slab r²SCAN leaves a force of 0.16 eV/Å on a relaxed atom.", "r²SCAN": 1.55, "PBEsol": 1.43, "LAK": 1.81, "PBEsol+SOC": 1.66}, {"member": "Σ3 (110)/(114)[1-10] asymmetric tilt boundary, at 35.3°", "r²SCAN": 1.61, "PBEsol": 1.49, "LAK": 1.92, "PBEsol+SOC": 1.76}, {"member": "Σ3 (55-1)/(117)[1-10] asymmetric tilt boundary, at 43.3°", "note": "In the transmission's longer slab r²SCAN leaves a force of 0.11 eV/Å on a relaxed atom.", "r²SCAN": 1.57, "PBEsol": 1.44, "LAK": 1.88, "PBEsol+SOC": 1.74}, {"member": "Σ3 (77-2)/(1 1 10)[1-10] asymmetric tilt boundary, at 46.7°", "note": "In the transmission's longer slab r²SCAN leaves a force of 0.12 eV/Å on a relaxed atom.", "r²SCAN": 1.63, "PBEsol": 1.48, "LAK": 2.01, "PBEsol+SOC": 1.76}, {"member": "Σ3 (11 11 -4)/(1 1 16)[1-10] asymmetric tilt boundary, at 49.7°", "note": "In the transmission's longer slab r²SCAN leaves a force of 0.11 eV/Å on a relaxed atom.", "r²SCAN": 1.67, "PBEsol": 1.5, "LAK": 2.04, "PBEsol+SOC": 1.76}, {"member": "Σ3 (22-1)/(001)[1-10] asymmetric tilt boundary, at 54.7°", "note": "In the transmission's longer slab r²SCAN leaves a force of 0.13 eV/Å on a relaxed atom.", "r²SCAN": 1.63, "PBEsol": 1.49, "LAK": 1.96, "PBEsol+SOC": 1.78}, {"member": "Σ3 (33-2)/(-1 -1 14)[1-10] asymmetric tilt boundary, at 60.5°", "note": "In the transmission's longer slab r²SCAN leaves a force of 0.14 eV/Å on a relaxed atom.", "r²SCAN": 1.44, "PBEsol": 1.31, "LAK": 1.75, "PBEsol+SOC": 1.53}, {"member": "Σ3 (55-4)/(-1-18)[1-10] asymmetric tilt boundary, at 64.8°", "note": "In the transmission's longer slab r²SCAN leaves a force of 0.11 eV/Å on a relaxed atom.", "r²SCAN": 1.27, "PBEsol": 1.19, "LAK": 1.54, "PBEsol+SOC": 1.42}, {"member": "Σ3 (11-1)/(-1-15)[1-10] asymmetric tilt boundary, at 70.5°", "r²SCAN": 1.21, "PBEsol": 1.13, "LAK": 1.46, "PBEsol+SOC": 1.35}, {"member": "Σ3 (77-8)/(-1-14)[1-10] asymmetric tilt boundary, at 74.2°", "note": "In the transmission's longer slab r²SCAN leaves a force of 0.18 eV/Å on a relaxed atom.", "r²SCAN": 1.16, "PBEsol": 1.09, "LAK": 1.38, "PBEsol+SOC": 1.29}, {"member": "Σ3 (44-5)/(-2-27)[1-10] asymmetric tilt boundary, at 76.7°", "note": "In the transmission's longer slab r²SCAN leaves a force of 0.15 eV/Å on a relaxed atom.", "r²SCAN": 1.14, "PBEsol": 1.07, "LAK": 1.35, "PBEsol+SOC": 1.27}, {"member": "Σ3 (112)[1-10] symmetric tilt boundary, at 90°", "note": "In the transmission's longer slab r²SCAN leaves a force of 0.10 eV/Å on a relaxed atom.", "r²SCAN": 0.989, "PBEsol": 0.96, "LAK": 1.1, "PBEsol+SOC": 1.19}], "agreement": {"margin": 0.02, "all methods": {"on_each_member's_sign": {"agree": 15, "disagree": 0}, "on_each_pair's_order": {"agree": 86, "disagree": 2, "too_close_to_tell": 17}}, "PBEsol against r²SCAN": {"on_each_member's_sign": {"agree": 15, "disagree": 0}, "on_each_pair's_order": {"agree": 92, "disagree": 0, "too_close_to_tell": 13}, "mean_difference": -0.103, "mean_absolute_difference_as_percent_of_the_mean_size": 7.2, "mean_absolute_difference_in_changes_between_members_as_percent_of_their_mean_size": 18.6}, "LAK against r²SCAN": {"on_each_member's_sign": {"agree": 15, "disagree": 0}, "on_each_pair's_order": {"agree": 95, "disagree": 2, "too_close_to_tell": 8}, "mean_difference": 0.268, "mean_absolute_difference_as_percent_of_the_mean_size": 18.8, "mean_absolute_difference_in_changes_between_members_as_percent_of_their_mean_size": 32.5}, "PBEsol+SOC against r²SCAN": {"on_each_member's_sign": {"agree": 15, "disagree": 0}, "on_each_pair's_order": {"agree": 88, "disagree": 1, "too_close_to_tell": 16}, "mean_difference": 0.112, "mean_absolute_difference_as_percent_of_the_mean_size": 8.1, "mean_absolute_difference_in_changes_between_members_as_percent_of_their_mean_size": 27.2}}}]}